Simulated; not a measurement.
{"formula": "Cu2ScO4", "space_group": "C2/c", "property": "refractive index and optical absorption", "method": {"name": "r²SCAN by independent particles, moved to HSE06's gap, without excitons, local fields, phonons or spin–orbit coupling", "program": "dft", "known_error": "We have no test on magnets, and in our tests on 54 other crystals with direct gaps over 1.2 eV, it missed the refractive index measured below the gap by 3% on average."}, "notes": ["HSE06 can hold up moments and open a false gap in a compound of more than divalent copper that is really a metal.", "The onsets share the error of HSE06's gap. In our tests on nine magnetic oxides of copper, HSE06's gap was always wider than the measured one, by 1.4 eV on average.", "The remaining notes are on the crystal's structure and ground state.", "r²SCAN can choose the wrong magnetic order, or give one to a crystal that really has none."], "caution": "Some of these results are doubtful; see the notes after them.", "values": {"refractive_index_at_long_wavelengths": 2.71, "electronic_permittivity": 7.32, "refractive_index_at_589_nm": 3.84, "refractive_index_at_589_nm_by_polarisation": {"at 23° from a": 3.32, "at 20° from c": 3.79, "along b": 4.37}, "birefringence_at_long_wavelengths": 0.53, "birefringence_at_589_nm": 1.051, "abbe_number": null, "onset_of_direct_absorption_at_1_per_μm_eV": 1.99, "onset_above_band_gap_eV": 0.07, "onset_of_direct_absorption_at_10_per_μm_eV": 2.04, "direct_absorption_at_589_nm_per_μm": 22, "efficiency_of_an_ideal_solar_cell_0.5_μm_thick_by_direct_absorption_percent": 19.5}, "structure": {"cell": {"a": 7.529, "b": 9.366, "c": 5.391, "beta": 133.38}, "sites": [["Cu", "4a", 0, 0, 0], ["Cu", "4c", 0.25, 0.25, 0], ["Sc", "4e", 0, 0.3735, 0.25], ["O", "8f", 0.1613, 0.1799, 0.2172], ["O", "8f", 0.1965, 0.4262, 0.0949]], "relaxed_in": "r²SCAN", "starting_structure": "a calculated one from the Materials Project"}, "ground_state": {"method": "r²SCAN", "program": "dft", "energy_above_hull_meV_per_atom": 4, "magnetic_order": "antiferromagnetic"}, "notes_on_the_results": {"notes": ["Every transition is moved up by 1.44 eV, which makes the least direct gap 1.99 eV, as in HSE06. The band gap in HSE06 is 1.92 eV, and without phonons nothing is absorbed between the two.", "The transition across r²SCAN's least direct gap is weak: its Kane energy 2|p|²/m is 0.11 eV, as a mean over polarisations. No transition at that point up to 3.0 eV higher has a mean Kane energy of 1 eV. But absorption is strong just above that gap, so the transition across the least direct gap doesn't describe the edge.", "The polarisations' onsets lie close together: their spread, from where one reaches 1 per μm to where all do, is 0.05 eV.", "Up to 9 eV, the mean ε₂, smoothed, has peaks of 9.2 at 2.2 eV, 8.0 at 4.6 eV and 3.7 at 6.6 eV.", "Light of 589 nm lies above the direct gap, so the index there is the real part of a complex one, which we haven't tested and which can change fast with the wavelength. The mean index doesn't rise from 656 nm to 486, where it is 3.36 and 1.78, so it has no Abbe number.", "Sunlight (AM1.5G) offers 16.4 mA/cm² above the band gap of 1.92 eV, of which a film 500 nm thick on a mirror, with no reflection at its front, absorbs 13.1 by direct transitions. With only the radiative loss of a perfect absorber with that gap, a film's efficiency would be 19.5%. That is as uncertain as the absorption near the edge.", "The shift exceeds the gap that it corrects, so the strength of the absorption near the edge is uncertain. Where that absorption is strong, the index is uncertain too, even at long wavelengths. In a magnet one shift for all transitions is crude, and those within an ion's own shell, which colour many such crystals, are missing.", "The remaining notes are on the crystal's structure and ground state.", "Without a U, the gap in r²SCAN of a compound with moments on an open d shell can be several times too narrow."]}, "run_times": {"this_property": ["HSE06 single point with band energies (28 atoms, 32 k-points, bands at 5 k-points, spin-polarised): 1.9 min on 16 vCPUs (AMD EPYC).", "r²SCAN single point with independent-particle optics, 2 runs (28 atoms, 330 k-points, spin-polarised): 83 s (1 k-point for the optics, 54 empty bands) and 65 min (88 empty bands) on 16 vCPUs (AMD EPYC).", "Together these used 18 vCPU-hours."]}}